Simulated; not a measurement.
{"formula": "PdAg3", "space_group": "Pmmn", "property": "optical response and colour of a metal", "method": {"name": "r²SCAN", "program": "dft", "known_error": "In our tests on 21 metals, its reflectance near 633 nm missed the measured one by 4 percentage points in the median, but by 19 to 28 in copper, TiN and AuAl₂, and in an earlier test by 38 in VN."}, "notes": ["The spectrum is that of independent particles, without local fields or spin–orbit coupling. The free electrons' damping isn't calculated, but taken as 0.1 eV. The transitions between bands are smeared by 0.1 eV, and their lifetimes, which would smooth peaks and dips, are left out.", "A reflectance is a flat surface's at normal incidence, and the colour is that of its mirror reflection in daylight. They and ε are means over polarisations. The film is free-standing and has that mean ε, and the sunlight is AM1.5G. The sphere is far smaller than the wavelength, and a value for a range is a mean over photon energy.", "r²SCAN puts the filled d bands of Ag too high, so any transitions from them begin too low, in a true metal by some tenths of an eV.", "The lowest plasmon is taken as the first energy at which ε₁ rises through zero with an ε₂ under 2, or under 5 if that zero is sharp."], "structure": {"origin_choice": 2, "cell": {"a": 4.697, "b": 5.753, "c": 4.923}, "sites": [["Pd", "2a", 0.25, 0.25, 0.1707], ["Ag", "2b", 0.25, 0.75, 0.1653], ["Ag", "4e", 0.25, 0.5003, 0.6702]], "relaxed_in": "r²SCAN", "starting_structure": "a calculated one from the Open Quantum Materials Database"}, "values": {"unscreened_plasma_energy_of_free_electrons_eV": 6.98, "least_unscreened_plasma_energy_over_polarisations_eV": 6.89, "polarisation_of_plasmon_and_onset": "none, as they are those of the mean ε", "lowest_plasmon_eV": null, "interband_onset_eV": null, "reflectance_percent": {"450 nm": 52, "550 nm": 52, "633 nm": 58, "650 nm": 60}, "permittivity_at_633_nm": {"ε1": -6.1, "ε2": 9.4}, "interband_ε2": {"0.5 eV": 30, "0.75 eV": 8.0, "1 eV": 7.9, "1.25 eV": 4.5, "1.5 eV": 6.1, "2 eV": 8.8, "3 eV": 7.9, "5 eV": 4.0}, "plasmonic_quality_−ε1/ε2_at_633_nm": 0.65, "colour_CIELAB": {"L*": 78, "a*": 3, "b*": 1, "C*": 4}, "sunlight_absorbed_by_an_opaque_piece_percent": 29, "daylight_through_a_10_nm_film_percent": 39, "width_of_hyperbolic_range_eV": 0.0, "absorption_of_a_small_sphere_in_water_um2_per_um3": {"400 to 700 nm": 28, "700 to 1350 nm": 5.2}, "mean_interband_ε2_from_800_to_2500_nm": 8.6}, "ground_state": {"method": "r²SCAN", "program": "dft", "energy_above_hull_meV_per_atom": 10, "magnetic_order": "none"}, "notes_on_the_results": {"notes": ["The free electrons' plasma energy is 6.98 eV (6.9 along a, 7.0 along b and 7.1 along c). The mean ε₁ first rises through zero at 6.77 eV, but with an ε₂ of 2.1 that is too damped to count as a plasmon. With such a loss a zero counts only if its width is under a fifth of its energy, and this one's width is 4.17 eV. The mean ε has no plasmon up to 24 eV.", "Up to 8 eV, the mean ε₂ of the transitions between bands has a local peak of 9.9 at 2.4 eV. It is already over 1 at 0.3 eV, the lowest energy that is looked at, so no onset is given.", "At 633 nm, depending on the polarisation, it reflects 56% along a, 62% along b and 57% along c, a contrast of 6 points.", "The absorption of a small sphere of it in water has no strong, clear peak between 0.5 and 5 eV, but rises to 102 μm² per μm³ by 5 eV. The sphere's plasmon needs ε₁ near −3.5 and a small ε₂.", "From 6.71 eV to 6.84 eV, ε₁ is negative for one polarisation and positive for another. But to count as hyperbolic it has to be larger in size than ε₂ in both, and no such range is 0.05 eV wide. Within that stretch it comes nearest at 6.77 eV, where ε is 0.08 + 2.2i along a, 0.01 + 2.1i along b and −0.08 + 2.1i along c.", "The remaining notes are on the crystal's structure and ground state.", "The crystal lies 10 meV per atom above another structure of this formula, one built by analogy with a form of PdCu₃, in space group P4/mmm."]}, "run_times": {"this_property": ["r²SCAN single point with independent-particle optics (8 atoms, 480 k-points, 240-point k-mesh for the optics, 129 bands, k·p interpolation between the k-points): 2.9 min on 4 vCPUs (Intel Xeon)."]}}